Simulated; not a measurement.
{"formula": "HfS2", "space_group": "P-3m1", "property": "a dopant's or impurity's charge states, levels and formation energy", "of": {"defect": "Ce on Hf's site"}, "series": ["Guests on Hf's site in HfS2 (P-3m1)", "Ce on Hf's site in different crystals"], "results": {"r²SCAN+rVV10": {"method": {"name": "r²SCAN+rVV10 supercell at one k-point, searched from several starting structures in PBEsol, corrected for its size, and set against HSE06's band edges, with the energies of the states that are stable or nearly so from a larger supercell of 108 atoms at four k-points", "program": "VASP 6.6.1 for the supercells and the alignment of the band edges, and our DFT code for the host's permittivities, gap in HSE06 and competing phases, with our own scripts for the search, the relaxations and the size correction", "known_error": "Levels of a 4f shell weren't checked against measurement. In r²SCAN, Eu's lay 1.1 and 2.9 eV nearer the valence band, in two crystals, than an empirical model of spectra puts them. Formation energies were checked only for 8 interstitial 3d metals in Si, and were 0.43 eV (16%) from measured ones on average, and mostly too low.", "formation_energies": "They are VASP's, all lowered by 0.06 eV, which is our DFT code's difference from it on single points at a charge of 0, each with its own elements. That is because VASP's PAW files here are lighter."}, "values": {"host_band_gap_in_HSE06_eV": 1.85, "stable_charges": [0, -1], "transition_levels": [{"charges": "0/-1", "above_valence_band_eV": 1.52, "below_conduction_band_eV": 0.33}], "formation_energy_with_fermi_level_at_valence_band_top_eV": {"+4": 0.6, "+3": 1.1, "0": 0.11, "-1": 1.63}, "formation_energy_with_fermi_level_in_mid_gap_eV": 0.11, "growth_for_these_energies": {"chemical_potentials_from_elements_at_0_K_eV": {"Ce": 0.0, "Hf": 0.0}}, "unpaired_electrons": {"0": 0, "-1": 1}, "capture_of_a_carrier": {"check_of_the_relaxation_energy": {"method": "r²SCAN+rVV10 in VASP, on its own structures, corrected for each cell's size", "in_the_first_supercell_at_one_k_point_eV": 0.3, "in_108_atoms_with_four_k_points_eV": 0.28}, "charge_before": -1, "captures": "hole", "zero_phonon_line_eV": 1.52, "relaxation_energy_eV": 0.3, "mean_phonon_energy_meV": 35, "huang_rhys_factor": 8.5, "classical_barrier_to_nonradiative_capture_eV": 1.27, "emission_peak_if_radiative_eV": 1.23, "emission_width_at_300_K_eV": 0.31}}, "bader_charges": {"method": "Bader's partition of r²SCAN+rVV10's density in our DFT code, on VASP's structures and spins, in units of e. They are usually much smaller than formal charges.", "by_the_cell's_charge": {"0": {"guest": 1.91, "atom_that_it_replaces": 2.25, "nearest_neighbours": [{"element": "S", "count": 6, "mean_charge": -1.06, "in_the_perfect_crystal": -1.12}]}, "−1": {"guest": 1.84, "atom_that_it_replaces": 2.25, "nearest_neighbours": [{"element": "S", "count": 6, "mean_charge": -1.12, "in_the_perfect_crystal": -1.12}]}}}, "second_code": {"method": "Our DFT code repeated the stable states in r²SCAN+rVV10 as single points on VASP's structures and spins, with its own PAW files and its own energies of the elements. It then searched each for a lower electronic state, with the spin free and the atoms held. The structures, the band edges, any change in a larger supercell and any hydrogen-like estimate are taken from the first calculation, so those aren't checked.", "levels_above_valence_band": {"(0/−1)": {"VASP_eV": 1.52, "dft_eV": 1.51, "difference_as_percent_of_the_gap": -0.7}}, "formation_energy_from_the_elements_in_mid_gap": {"VASP_eV": 0.16, "dft_eV": 0.11, "difference_as_percent": -34.1}, "search_by_charge": {"0": "It found no state more than 0.05 eV lower.", "−1": "It found no state more than 0.05 eV lower."}}, "g0w0": {"method": "Our DFT code ran G₀W₀ from r²SCAN, without spin–orbit coupling, on the host's own cell, with a k-mesh of 5×5×3, and on the defect's closed shells, with the supercell's 54 sites and one k-point. A closed shell's quasiparticle gives the level with the atoms held, and our own code corrects that for the cell's size, taking its charge as a point. VASP's energy of the relaxation that follows is added where an electron leaves, and subtracted where one arrives. A level that takes several electrons at once is the mean of its steps. These levels weren't converged in the cell's size or checked against measurements, and a d or f level can depend strongly on the functional from which G₀W₀ starts.", "host's_gap_eV": 2.16, "levels": {"(0/−1)": {"r²SCAN+rVV10's_level_as_percent_of_HSE06's_gap": 82, "doubt": "Our DFT code warned of this quasiparticle, or it mixes several of r²SCAN's orbitals.", "G₀W₀'s_level_above_its_valence_band_eV": 1.85, "as_percent_of_its_gap": 86, "steps": [{"from_charge": 0, "to_charge": -1, "G₀W₀'s_level_with_the_atoms_held_eV": 2.13, "r²SCAN+rVV10's_relaxation_energy_eV": 0.31, "change_in_a_larger_supercell_eV": 0.03}]}}}}, "HSE06": {"method": {"name": "HSE06 supercell at one k-point, with the atoms relaxed from where r²SCAN+rVV10 left them after a search in PBEsol, and corrected for its size, with r²SCAN+rVV10's changes of energy in a larger supercell of 108 atoms at four k-points", "program": "Our DFT code, after the semilocal runs in VASP 6.6.1, with our own scripts for the search, the relaxations and the size correction", "known_error": "Levels of a 4f shell weren't checked against measurement. In r²SCAN, Eu's lay 1.1 and 2.9 eV nearer the valence band, in two crystals, than an empirical model of spectra puts them."}, "values": {"host_band_gap_eV": 1.86, "stable_charges": [0, -1], "transition_levels": [{"charges": "0/-1", "above_valence_band_eV": 1.26, "below_conduction_band_eV": 0.61}]}}, "DD-RSH-CAM": {"method": {"name": "DD-RSH-CAM supercell at one k-point, with the atoms relaxed from where r²SCAN+rVV10 left them after a search in PBEsol, and corrected for its size, with r²SCAN+rVV10's changes of energy in a larger supercell of 108 atoms at four k-points", "program": "Our DFT code, after the semilocal runs in VASP 6.6.1, with our own scripts for the search, the relaxations and the size correction", "known_error": "Levels of a 4f shell weren't checked against measurement. In r²SCAN, Eu's lay 1.1 and 2.9 eV nearer the valence band, in two crystals, than an empirical model of spectra puts them."}, "values": {"host_band_gap_eV": 2.07, "stable_charges": [3, 0, -1], "transition_levels": [{"charges": "+3/0", "above_valence_band_eV": 0.12, "below_conduction_band_eV": 1.95}, {"charges": "0/-1", "above_valence_band_eV": 1.33, "below_conduction_band_eV": 0.74}]}}}, "formation_energy_from_the_elements_in_mid_gap": {"about": "The guest comes from its element at 0 K, and any atom that it replaces returns to its own, so no compound limits their chemical potentials. The Fermi level is in the middle of HSE06's gap, and each method has its own lowest charge there. The elements have r²SCAN's structures and magnetic orders in each method, but for weak moments and moves worth under 0.05 eV, and any change that r²SCAN found in a larger supercell is added in each. Unless it's noted otherwise, the r²SCAN and rev-vdW-DF2 values are VASP's, shifted by our DFT code's difference from it on single points in r²SCAN. The HSE06 value comes from the same code and supercells as its levels, with no dispersion forces. The rev-vdW-DF2 value comes from single points in VASP on r²SCAN's structures and spins, at each charge within 0.5 eV of the lowest in r²SCAN. HSE06's and rev-vdW-DF2's formation energies haven't been checked against measurements. HSE06's value rests on elemental Ce and Hf, and a hybrid is poorly suited to a metal with partly filled d bands.", "r²SCAN+rVV10": {"program": "VASP, shifted towards our DFT code", "charge": 0, "energy_eV": 0.11}, "HSE06": {"program": "our DFT code", "charge": 0, "energy_eV": -0.15, "by_charge_with_fermi_level_at_valence_band_top_eV": {"0": -0.15, "−1": 1.11}}, "rev-vdW-DF2": {"program": "VASP, shifted towards our DFT code", "charge": 0, "energy_eV": 0.02}, "agreement": {"on_the_sign": "they disagree", "spread_eV": 0.26}}, "explaining_quantities": {"about": "These are for the first supercell, and the charges that came out stable, except those whose energy is only an estimate. Each functional relaxes from the last one's structure, and stops once it's predicted to gain under 8 meV more (16 in r²SCAN, after its first step), so distances may be a few hundredths of an Å off its own minimum, or still the last one's. One k-point can split bonds that should be equal, by as much as 6% for a soft centre in a narrow gap, and so a splitting of that size doesn't show a real distortion. A guest's move off its site may be false too. Orbitals are Kohn–Sham ones at the supercell's one k-point, which misses the band edges, and count from that functional's own valence-band top with no correction for the cell's charge, so they aren't transition levels. The nearest atoms needn't all be bonded.", "host_band_edges_on_r²SCAN+rVV10's_structure_with_the_mean_potentials_aligned": {"r²SCAN+rVV10": {"valence_band_top_eV": 0.0, "conduction_band_bottom_eV": 1.35}, "HSE06": {"valence_band_top_eV": -0.3, "conduction_band_bottom_eV": 1.55}}, "host_static_permittivity_in_r²SCAN_principal_values": [5.4, 35.5, 35.5], "r²SCAN+rVV10": {"moments_and_shares": "within VASP's atomic spheres", "nearest_atoms_of_the_replaced_atom_Å": {"S": [2.54, 2.54, 2.54, 2.54, 2.54, 2.54]}, "by_charge": {"0": {"nearest_atoms_Å": {"S": [2.67, 2.67, 2.67, 2.67, 2.68, 2.68]}, "guest_off_its_site_Å": 0.02, "largest_move_of_a_host_atom_Å": 0.16, "the_cell's_moment_μB": 0, "highest_filled_orbital": {"eV": -0.22, "percent_on_the_guest": 2}, "lowest_empty_orbital": {"eV": 1.02, "percent_on_the_guest": 98}}, "-1": {"nearest_atoms_Å": {"S": [2.72, 2.73, 2.73, 2.73, 2.73, 2.73]}, "guest_off_its_site_Å": 0.03, "largest_move_of_a_host_atom_Å": 0.22, "the_cell's_moment_μB": 1, "moment_on_the_guest_μB": 0.95, "highest_filled_orbital": {"eV": 1.36, "percent_on_the_guest": 96}, "lowest_empty_orbital": {"eV": 1.53, "percent_on_the_guest": 1}}}}, "HSE06": {"moments_and_shares": "Hirshfeld's and Voronoi's, in our DFT code", "nearest_atoms_of_the_replaced_atom_Å": {"S": [2.54, 2.54, 2.54, 2.54, 2.54, 2.54]}, "by_charge": {"0": {"nearest_atoms_Å": {"S": [2.65, 2.65, 2.65, 2.65, 2.65, 2.66]}, "guest_off_its_site_Å": 0.01, "largest_move_of_a_host_atom_Å": 0.14, "the_cell's_moment_μB": 0, "highest_filled_orbital": {"eV": -0.24, "percent_on_the_guest": 1}, "lowest_empty_orbital": {"eV": 2.06, "percent_on_the_guest": 22}}, "-1": {"nearest_atoms_Å": {"S": [2.73, 2.74, 2.74, 2.74, 2.74, 2.75]}, "guest_off_its_site_Å": 0.03, "largest_move_of_a_host_atom_Å": 0.23, "the_cell's_moment_μB": 1, "moment_on_the_guest_μB": 1.0, "highest_filled_orbital": {"eV": 0.84, "percent_on_the_guest": 97}, "lowest_empty_orbital": {"eV": 2.01, "percent_on_the_guest": 0}}}}, "DD-RSH-CAM": {"moments_and_shares": "Hirshfeld's and Voronoi's, in our DFT code", "nearest_atoms_of_the_replaced_atom_Å": {"S": [2.54, 2.54, 2.54, 2.54, 2.54, 2.54]}, "by_charge": {"+3": {"nearest_atoms_Å": {"S": [2.68, 2.68, 2.8, 2.84, 2.87, 2.9, 3.05]}, "guest_off_its_site_Å": 2.56, "largest_move_of_a_host_atom_Å": 2.03, "the_cell's_moment_μB": 1, "moment_on_the_guest_μB": 1.0, "highest_filled_orbital": {"eV": -0.36, "percent_on_the_guest": 1}, "lowest_empty_orbital": {"eV": 2.22, "percent_on_the_guest": 2}}, "0": {"nearest_atoms_Å": {"S": [2.65, 2.65, 2.65, 2.65, 2.65, 2.66]}, "guest_off_its_site_Å": 0.02, "largest_move_of_a_host_atom_Å": 0.13, "the_cell's_moment_μB": 0, "highest_filled_orbital": {"eV": -0.24, "percent_on_the_guest": 1}, "lowest_empty_orbital": {"eV": 2.3, "percent_on_the_guest": 4}}, "-1": {"nearest_atoms_Å": {"S": [2.74, 2.74, 2.74, 2.74, 2.75, 2.75]}, "guest_off_its_site_Å": 0.03, "largest_move_of_a_host_atom_Å": 0.23, "the_cell's_moment_μB": 1, "moment_on_the_guest_μB": 0.99, "highest_filled_orbital": {"eV": -0.05, "percent_on_the_guest": 2}, "lowest_empty_orbital": {"eV": 2.22, "percent_on_the_guest": 0}}}}}, "structure": {"host": {"relaxed_in": "r²SCAN+rVV10", "relaxed_by": "our DFT code", "cell": {"a": 3.63, "c": 5.88}, "sites": [["Hf", "1a", 0, 0, 0], ["S", "2d", "1/3", "2/3", 0.2446]], "starting_structure": "a calculated one from the Materials Project"}, "defect_in_r²SCAN+rVV10": {"supercell_vectors_Å": [[10.891, 0.0, 0.0], [5.446, 9.432, 0.0], [0.0, 0.0, 11.76]], "the_16_nearest_atoms_from_the_guest_by_charge_Å": {"0": [["S", 1.94, 1.12, -1.45], ["S", -1.93, -1.11, 1.48], ["S", 0.0, -2.24, -1.46], ["S", -1.94, 1.13, -1.45], ["S", 1.93, -1.11, 1.48], ["S", 0.0, 2.23, 1.48], ["Hf", -1.84, -3.17, 0.01], ["Hf", 1.84, -3.17, 0.01], ["Hf", 3.67, 0.0, 0.02], ["Hf", -3.67, 0.0, 0.01], ["Hf", 1.84, 3.18, 0.03], ["Hf", -1.84, 3.18, 0.02], ["S", 0.0, 4.19, -1.43], ["S", 3.63, -2.09, -1.44], ["S", 0.0, -4.19, 1.46], ["S", -3.64, -2.09, -1.44]], "-1": [["S", -1.99, -1.15, 1.46], ["S", 2.0, -1.15, 1.45], ["S", 0.01, 2.3, 1.46], ["S", -1.98, 1.14, -1.5], ["S", 1.98, 1.14, -1.49], ["S", 0.0, -2.29, -1.49], ["Hf", -3.66, -0.01, -0.03], ["Hf", -1.83, 3.17, -0.02], ["Hf", -1.83, -3.17, -0.03], ["Hf", 1.84, 3.17, -0.02], ["Hf", 3.67, 0.0, -0.02], ["Hf", 1.85, -3.18, -0.04], ["S", -3.64, 2.1, 1.43], ["S", 0.0, -4.2, 1.42], ["S", 3.64, 2.1, 1.43], ["S", 0.0, 4.2, -1.48]]}}}, "notes": {"on all the methods": ["Charges from +4 to −4 were calculated, in a supercell of 54 atoms whose images lie 10.9 Å apart. There, at one mean-value k-point, away from Γ, VASP relaxed 75 defect structures with PBEsol, and then, with r²SCAN+rVV10, the best at each charge that the defect held. A relaxation stops, often at its first step in the second functional, once it is predicted to gain under 4 meV more in the first or 8 meV in the second (16 after its first step), and that gain is counted. One that runs out of steps may have up to 50 meV left. The size correction (after Kumagai and Oba) uses a static permittivity of 5 to 36 by axis. Of the structures in PBEsol, 20 began from random distortions, at charges of +4, 0 and −1, and twelve of these came to no usable end. Where PBEsol left other forms near the best there, the lowest few were relaxed in r²SCAN+rVV10 too. Last, eight in PBEsol began from the best structure of a nearby charge, which led to a lower state at a charge of +3, +2 and +1. That stage, with its finds carried to nearby charges, lowered the first supercell's own state by 0.06 eV at +3, 0.07 eV at +2 and 0.07 eV at +1. Since the first supercell's size can decide between close structures, one more of them, at a charge of +4, was relaxed in r²SCAN+rVV10 in a larger one too. No clearly lower state came of that.", "An electron that might trap itself beside it wasn't sought.", "At a charge of +4, +3 and +2 the larger supercell changed the energy by far more than is usual, so the two cells may have relaxed to different structures, and the energies and levels there are less sure.", "Only the nearest neighbours are listed, so longer bonds may be left out.", "Every value leaves out spin–orbit coupling, which in r²SCAN+rVV10 hardly changes the host's gap.", "The host was relaxed with its symmetry kept. On a coarser k-mesh that both codes took, VASP's gap with the supercell's PAW files differs from our DFT code's in HSE06 by −0.019 eV (−1.0%), and in DD-RSH-CAM by −0.070 eV (−3.4%). The conduction-band bottom is set by our DFT code's gap, so depths below it from VASP's cells would change by as much against VASP's own.", "DD-RSH-CAM's share of exact exchange comes from the electronic permittivity in r²SCAN, and wasn't made self-consistent. Fitted to the screening in the random-phase approximation on r²SCAN's bands, its inverse range is 1.31 Å⁻¹.", "The search can still miss a lower structure. In 91 settled defects of a random sample, twelve further random starting structures at each charge that they held lowered the least energy at some Fermi level by over 0.1 eV in 11, in r²SCAN's first supercell. The median of those falls was 0.4 eV (17% of the gap), and the largest 1.9 eV. Counting unstable charges too, 27 of 424 states fell by over 0.1 eV. This record's values include no such further random structures.", "At a charge of +3, +2 and +1, the search's last stage replaced its earlier state, for a gain of under 0.5 eV. That earlier state could still be the lower in a larger supercell or a hybrid.", "To scale any error here, 0.1 eV is 5.4% of this crystal's gap in HSE06. The tests and other runs of ours that the methods' notes cite mostly used earlier builds of the programs."], "on r²SCAN+rVV10": ["Aligned by the mean electrostatic potential, HSE06's valence-band top lies 0.30 eV below r²SCAN+rVV10's, and its conduction-band bottom 0.20 eV above r²SCAN+rVV10's, whose gap is 1.35 eV with the supercell's settings. Unless it is said below, a deep level stays put while those edges move, so its depth changes by that edge's shift.", "With r²SCAN+rVV10, VASP also relaxed the states that are stable or nearly so in a larger supercell, of 108 atoms whose images lie 13.9 Å apart, and corrected them likewise. That changed their energies by +1.62 eV at +4, +1.13 eV at +3, +0.76 eV at +2, +0.36 eV at +1, −0.03 eV at 0 and 0.00 eV at −1. In that cell they and the perfect crystal were last relaxed with four k-points in place of one, which by itself changed their energies by up to 0.06 eV. The results include those changes, while the structures and the relaxation that follows a capture are the first cell's. Any other charge takes the change of the nearest one that was repeated. Counting from the valence-band top, the first cell alone gave (+4/0) at 0.29 eV; (0/−1) at 1.50 eV.", "No positive state was found to be stable in the gap (though the crossing (+4/0) lies only 0.12 eV inside the valence band).", "At a charge of 0, it has 6 S at 2.67 Å, where Hf had 6 S at 2.54 Å. At a charge of −1, with one unpaired electron and 86% of the atoms' spin on one Ce, it has 6 S at 2.73 Å, where Hf had 6 S at 2.54 Å.", "At a charge of +4 it or the atoms near it can rearrange, but the best such structure that was found misses being stable by 0.50 eV where it comes nearest: it has 7 S at 2.62 to 3.01 Å, where Hf had 6 S at 2.54 Å (of which 2 S are now 4.38 to 4.47 Å away), and lies 2.6 Å off the site, and one S atom has moved 2.1 Å towards the defect's site, and two S have formed a bond of 2.10 Å.", "At a charge of −1 the defect can capture a hole from the valence-band top, which frees 1.52 eV. The atoms then move, by 1.2 amu^½ Å in mass-weighted distance, and give 0.30 eV to phonons, so the emission peaks at 1.23 eV. Of that relaxation, 0.17 eV is the correction for the cell's size, mostly for the ions' polarisation beyond it. The motion and its forces are only those within the cell. By the forces that set off that motion, the phonons' mean energy is 35 meV, and so the Huang–Rhys factor is 8.5. That makes the band 0.24 eV wide at half its height in the cold, and 0.31 eV at 300 K. The two states' parabolas cross 1.3 eV up, which is the classical barrier to capture without light. Any error in HSE06's gap passes into these energies. Stiff modes rule the phonons' mean energy, so the Huang–Rhys factor is a lower bound. This isn't the light of a transition within Ce's own d or f shells, which wasn't calculated. In our tests of an earlier version of this method in GaN, emission peaks were 0.15 to 0.9 eV too low, or 4 to 26% of its gap.", "Where Ce has a partly filled d or f shell, its levels are less sure, since r²SCAN misplaces such a shell. Spin–orbit coupling is left out, though it is strong in the f shell of Ce.", "With the Fermi level at the valence-band top, the formation energy is 1.14 eV at a charge of +2 and 1.71 eV at +1. By these runs those charges are never stable, and in a larger cell the defect may not keep them.", "The formation energies count from the elements at 0 K, and not from a real growth, since a compound that limits that is held out so that predictions can be checked on it. So they don't tell how readily the defect forms, and may be below zero."], "on HSE06": ["Our DFT code then relaxed the perfect cell and six of the defect's structures in HSE06, on the same lattice but without dispersion forces. The perfect cell's atoms moved by up to 0.01 Å, which gained 0.01 eV, and the defect's structures were given the same moves beforehand. The valence-band top and the gap of 1.86 eV are HSE06's by our DFT code for the crystal's own cell, whose atoms were relaxed likewise, but on a k-mesh and with its symmetry kept. That widened the gap by 0.01 eV.", "At each structure's end our DFT code searched for a lower electronic state, with the net spin free. The atoms were held in that search, so it can miss a state that is lower only once they have moved. For the states that count it found none more than 0.03 eV lower.", "With r²SCAN+rVV10, VASP also relaxed the states that are stable or nearly so in a larger supercell, of 108 atoms whose images lie 13.9 Å apart, and corrected them likewise. That changed their energies by +1.62 eV at +4, +1.13 eV at +3, +0.76 eV at +2, +0.36 eV at +1, −0.03 eV at 0 and 0.00 eV at −1. In that cell they and the perfect crystal were last relaxed with four k-points in place of one, which by itself changed their energies by up to 0.06 eV. HSE06 wasn't run in that cell, and its energies at those charges are given the same changes. Any other charge takes the change of the nearest one that was repeated.", "No positive state was found to be stable in the gap (though the crossing (+3/0) lies only 0.06 eV inside the valence band).", "Counting from the valence-band top, the study from r²SCAN+rVV10's energies, in HSE06's gap of 1.85 eV on r²SCAN's structure, has (0/−1) at 1.52 eV.", "At a charge of 0, it has 6 S at 2.65 Å, where Hf had 6 S at 2.55 Å. At a charge of −1, with one unpaired electron and 98% of the atoms' spin on one Ce, it has 6 S at 2.74 Å, where Hf had 6 S at 2.55 Å.", "At a charge of +4 it can rearrange, but the best such structure that was found misses being stable by 0.38 eV where it comes nearest: it has 7 S at 2.59 to 3.00 Å, where Hf had 6 S at 2.55 Å (of which 2 S are now 4.41 to 4.46 Å away), and lies 2.7 Å off the site, and one S atom has moved 2.1 Å towards the defect's site, and two S have formed a bond of 2.08 Å.", "The defect's own relaxation in HSE06 gained 0.04 eV at +4, 1.07 eV at +3, 0.04 eV at +2, 0.05 eV at +1, 0.04 eV at 0 and 0.03 eV at −1.", "The atoms then move, by 1.5 amu^½ Å in mass-weighted distance, and give 0.50 eV to phonons, so the emission peaks at 0.76 eV. Of that relaxation, 0.22 eV is the correction for the cell's size, mostly for the ions' polarisation beyond it. The motion and its forces are only those within the cell. By the forces that set off that motion, the phonons' mean energy is 35 meV, and so the Huang–Rhys factor is 14. That makes the band 0.31 eV wide at half its height in the cold, and 0.41 eV at 300 K. The two states' parabolas cross 0.29 eV up, which is the classical barrier to capture without light. Any error in HSE06's gap passes into these energies. Stiff modes rule the phonons' mean energy, so the Huang–Rhys factor is a lower bound. This isn't the light of a transition within Ce's own d or f shells, which wasn't calculated. This hybrid's light, as it's calculated here, wasn't checked against measurement.", "Where Ce has a partly filled d or f shell, its levels are less sure, since its starting structures and spins come from semilocal functionals, and a hybrid too can misplace such a shell. Spin–orbit coupling is left out, though it is strong in the f shell of Ce."], "on DD-RSH-CAM": ["Our DFT code then relaxed the perfect cell and six of the defect's structures in DD-RSH-CAM, on the same lattice but without dispersion forces. The perfect cell's atoms moved by up to 0.01 Å, which gained 0.02 eV, and the defect's structures were given the same moves beforehand. The valence-band top and the gap of 2.07 eV are DD-RSH-CAM's by our DFT code for the crystal's own cell, whose atoms were relaxed likewise, but on a k-mesh and with its symmetry kept. That hardly changed the gap. DD-RSH-CAM's share of exact exchange falls from 100% at short range to 13% at long range, which is the inverse of the crystal's electronic permittivity, and is half way between at 0.4 Å. Where a band edge is made of d levels whose shell isn't full, DD-RSH-CAM's gap can be far too wide: by 1 to 3 eV in the monoxides from MnO to NiO (Liu et al., 2020, J. Phys.: Condens. Matter 32, 015502). In our tests it is 0.7 eV too wide in TiO₂, whose shell is empty, and in LiCoO₂, whose cobalt has no moment, it is 6.5 eV where HSE06 gives 4.2.", "At each structure's end our DFT code searched for a lower electronic state, with the net spin free. The atoms were held in that search, so it can miss a state that is lower only once they have moved. For the states that count it found none more than 0.03 eV lower.", "With r²SCAN+rVV10, VASP also relaxed the states that are stable or nearly so in a larger supercell, of 108 atoms whose images lie 13.9 Å apart, and corrected them likewise. That changed their energies by +1.62 eV at +4, +1.13 eV at +3, +0.76 eV at +2, +0.36 eV at +1, −0.03 eV at 0 and 0.00 eV at −1. In that cell they and the perfect crystal were last relaxed with four k-points in place of one, which by itself changed their energies by up to 0.06 eV. DD-RSH-CAM wasn't run in that cell, and its energies at those charges are given the same changes. Any other charge takes the change of the nearest one that was repeated.", "As the Fermi level rises through the gap, the defect's charge goes from +3 to 0, then −1. (+3/0) lies 0.12 eV above the valence-band top and 1.95 eV below the conduction-band bottom.", "Counting from the valence-band top, the study from r²SCAN+rVV10's energies, in HSE06's gap of 1.9 eV, has (0/−1) at 1.52 eV. That puts (0/−1) 0.33 eV below HSE06's conduction-band bottom.", "At a charge of 0, it has 6 S at 2.65 Å, where Hf had 6 S at 2.55 Å. At a charge of −1, with one unpaired electron and 97% of the atoms' spin on one Ce, it has 6 S at 2.74 Å, where Hf had 6 S at 2.55 Å. At a charge of +3, with one unpaired electron and 100% of the atoms' spin on one Ce, it has 7 S at 2.68 to 3.05 Å, where Hf had 6 S at 2.55 Å (of which 2 S are now 4.41 to 4.47 Å away), and lies 2.6 Å off the site, and one S atom has moved 2.0 Å towards the defect's site, and two S have formed a bond of 2.08 Å.", "The defect's own relaxation in DD-RSH-CAM gained 0.06 eV at +4, 1.24 eV at +3, 0.07 eV at +2, 0.06 eV at +1, 0.04 eV at 0 and 0.03 eV at −1.", "The atoms then move, by 1.6 amu^½ Å in mass-weighted distance, and give 0.55 eV to phonons, so the emission peaks at 0.78 eV. Of that relaxation, 0.23 eV is the correction for the cell's size, mostly for the ions' polarisation beyond it. The motion and its forces are only those within the cell. By the forces that set off that motion, the phonons' mean energy is 36 meV, and so the Huang–Rhys factor is 15. That makes the band 0.33 eV wide at half its height in the cold, and 0.43 eV at 300 K. The two states' parabolas cross 0.28 eV up, which is the classical barrier to capture without light. Any error in DD-RSH-CAM's gap passes into these energies. Stiff modes rule the phonons' mean energy, so the Huang–Rhys factor is a lower bound. This isn't the light of a transition within Ce's own d or f shells, which wasn't calculated. This hybrid's light, as it's calculated here, wasn't checked against measurement.", "Where Ce has a partly filled d or f shell, its levels are less sure, since its starting structures and spins come from semilocal functionals, and a hybrid too can misplace such a shell. Spin–orbit coupling is left out, though it is strong in the f shell of Ce. That near the valence-band top, and at so high a charge, (+3/0) may not lie in the gap at all, given the error of the correction for the cell's size.", "At a charge of +3 it has moved so far that it is really an interstitial beside a vacancy."]}, "run_times": ["HSE06 single point, with a search for lower states, in our DFT code, 2 runs (54 atoms): 121 to 207 s each on 8 vCPUs (AMD EPYC).", "HSE06 relaxation, with a search for lower states, in our DFT code, 7 runs (54 atoms): 173 to 1,365 s each on 8 vCPUs (AMD EPYC, Intel Xeon).", "HSE06 band edges of the host in our DFT code (3 atoms): 7 s on 16 vCPUs (AMD EPYC).", "HSE06 relaxation of the host's own cell in our DFT code (3 atoms): 13 s on 8 vCPUs (Intel Xeon).", "HSE06 band edges of the host in our DFT code (3 atoms): 11 s on 8 vCPUs (AMD EPYC).", "DD-RSH-CAM single point, with a search for lower states, in our DFT code, 2 runs (54 atoms): 147 to 289 s each on 8 vCPUs (AMD EPYC).", "DD-RSH-CAM relaxation, with a search for lower states, in our DFT code, 7 runs (54 atoms): 166 to 3,311 s each on 8 vCPUs (AMD EPYC).", "DD-RSH-CAM band edges of the host in our DFT code (3 atoms): 7 s on 16 vCPUs (AMD EPYC).", "DD-RSH-CAM relaxation of the host's own cell in our DFT code (3 atoms): 11 s on 8 vCPUs (AMD EPYC).", "DD-RSH-CAM band edges of the host in our DFT code (3 atoms): 16 s on 8 vCPUs (Intel Xeon).", "HSE06 single point of a reference in our DFT code, 2 runs (1 to 2 atoms): 15 to 21 s each on 8 vCPUs (AMD EPYC).", "r²SCAN+rVV10 single point, with a search for lower states, in our DFT code, 3 runs (54 atoms): 45 to 132 s each on 8 vCPUs (AMD EPYC, Intel Xeon).", "r²SCAN+rVV10 single point of a reference in our DFT code, 2 runs (1 to 2 atoms): 10 to 22 s each on 8 vCPUs (Intel Xeon).", "G₀W₀ of the host in our DFT code (3 atoms): 8 s on 16 vCPUs (AMD EPYC).", "G₀W₀ of a doped supercell in our DFT code (54 atoms): 55 s on 16 vCPUs (AMD EPYC)."]}